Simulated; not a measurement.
{"formula": "HfTeS4", "space_group": "P2/m", "property": "relaxed structure and formation energy", "method": {"name": "r²SCAN+rVV10", "program": "dft", "known_error": "On layered crystals in our tests, it missed measured formation enthalpies by 0.08 eV per atom and volumes by 1.9% on average. Its competing phases and elements may have used any of our builds. Put on one zero, their energies agreed within 0.13 meV per atom in nine of ten, but about one magnetic run in fifty ended in another state."}, "notes": ["A learned potential took the relaxation's first steps, and DFT finished it. No distortion of lower symmetry was looked for, except any that an order of spins or orbitals brings, so the crystal may be unstable against one.", "The values with spin–orbit coupling rest on a further run, with no atom moved. All the others leave it out.", "The hull is built from a list of measured and predicted phases of these elements, in the same method. Most of those were relaxed by a learned potential and then loosely by DFT, which in a few left the potential's cell as it was.", "In our tests the cohesive energies of 22 transition metals missed by 0.4 eV per atom on average, and a compound carries its elements' errors in proportion.", "A label such as S1 counts that element's sites, in the structure's order.", "The formation energy is relative to hcp Hf, trigonal Te and orthorhombic S₈.", "Our list of phases has no other structure of this formula, so none was compared.", "The gap in r²SCAN+rVV10 is typically 20 to 30% too narrow, by our tests."], "values": {"formation_energy_eV_per_atom": -0.857, "energy_above_hull_meV_per_atom": 72, "cohesive_energy_eV_per_atom": 4.44, "band_gap_eV": 1.25, "gap_is_direct": false, "least_direct_gap_eV": 1.27, "density_g_per_cm3": 5.08, "volume_Å3_per_atom": 23.66, "magnetic_order": "none", "formation_energy_with_spin_orbit_eV_per_atom": -0.848, "band_gap_with_spin_orbit_eV": 1.16, "least_direct_gap_with_spin_orbit_eV": 1.17, "dimensions_of_bonding": 2, "is_polar": false, "nearest_neighbours_Å": {"Hf–S": 2.55, "Te–S": 2.64}, "neighbours": {"Hf": "6 S (2 at 2.55 and 4 at 2.56 Å) [HfS₆ octahedron]", "Te": "6 S (2 at 2.64 and 4 at 2.65 Å) [TeS₆ octahedron, angles 86 to 94°]", "S1": "1 Hf at 2.55 Å and 2 Te at 2.65 Å", "S2": "2 Hf at 2.56 Å and 1 Te at 2.64 Å"}, "shortest_distances_of_other_pairs_Å": {"Hf–Hf": 3.7}, "lowest_mixture_of_other_formulas": [{"formula": "HfS3", "space_group": "P2_1/m", "share_of_atoms": 0.667, "formation_energy_eV_per_atom": -1.393, "structure_is_from": "the Materials Project"}, {"formula": "S", "share_of_atoms": 0.167}, {"formula": "Te", "share_of_atoms": 0.167}], "energy_above_that_mixture_meV_per_atom": 72}, "structure": {"cell": {"a": 6.539, "b": 3.701, "c": 5.867, "beta": 90.68}, "sites": [["Hf", "1a", 0, 0, 0], ["Te", "1e", 0.5, 0.5, 0], ["S", "2m", 0.3213, 0, 0.2512], ["S", "2n", 0.1575, 0.5, 0.7565]], "relaxed_in": "r²SCAN+rVV10", "before_relaxation": {"source": "a calculated one from the Alexandria database", "space_group": "P2/m", "cell": {"a": 6.576, "b": 3.728, "c": 6.719, "beta": 90.59}, "sites": [["Hf", "1a", 0, 0, 0], ["Te", "1e", 0.5, 0.5, 0], ["S", "2m", 0.321, 0, 0.2201], ["S", "2n", 0.1575, 0.5, 0.7873]]}}, "notes_on_the_results": {"notes": ["Through its 6 S, Hf shares edges with 2 Hf and 4 Te. Through its 6 S, Te shares edges with 4 Hf and 2 Te.", "The strongest bonds, judged by their lengths, form layers, and the shortest contact between those is S–S at 3.63 Å.", "No moments survive from a start with parallel spins.", "The band gap is indirect, from the zone-boundary point k = (0, 0.5, 0.5) to the zone-boundary point k = (0.5, 0, 0). The least direct gap lies at the zone-boundary point k = (0.5, 0, 0). Here k is in the reciprocal axes of the conventional cell."]}, "run_times": {"relaxation_and_ground_state": ["The learned potential PET-MAD, first guess at the structure, which DFT may not use (6 atoms): 12 s on 4 vCPUs (AMD EPYC).", "r²SCAN+rVV10 single point, 2 runs (6 atoms): 8 s (48 k-points) and 12 s (60 k-points, spin-polarised) on 4 vCPUs (AMD EPYC).", "r²SCAN+rVV10 relaxation, 2 runs (6 atoms): 11 s (60 k-points, 7 steps) and 11 s (72 k-points, 4 steps) on 4 vCPUs (AMD EPYC).", "r²SCAN+rVV10 relaxation (6 atoms, 280 k-points, 5 steps): 11 s on 16 vCPUs (AMD EPYC).", "r²SCAN+rVV10 single point with band energies, 2 runs (6 atoms, 72 k-points): 7 s (bands at 35 k-points) and 14 s (bands at 138 k-points) on 4 vCPUs (AMD EPYC).", "r²SCAN+rVV10+SOC single point with band energies (6 atoms, 48 k-points, bands at 10 k-points): 12 s on 4 vCPUs (AMD EPYC).", "Together these used 8.7 vCPU-minutes."]}}